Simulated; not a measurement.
{"formula": "C2H12F6N2Si", "space_group": "C2/c", "property": "effective masses", "method": {"name": "r²SCAN+rVV10 without spin–orbit coupling or phonons, as the bare bands' conductivity masses, averaged over each edge's carriers at 300 K", "program": "The DFT code and BoltzTraP2 26.3.1"}, "notes": ["A carrier's mass is the harmonic mean over directions.", "The distance to the next band is the least at one k-point, among the states within 0.1 eV of the edge.", "A density-of-states mass gives the effective density of states at 300 K, and can lie under the conductivity mass where a band isn't parabolic.", "Values are capped at 50 mₑ. A heavier mass is only rough, and the interpolation's noise can make it far too light.", "Coordinates of k are in the reciprocal axes of the conventional cell.", "The remaining notes are on the crystal's structure and ground state.", "In a crystal of molecules, the gap in r²SCAN+rVV10 was typically 35 to 45% narrower than by G₀W₀ in our tests."], "caution": "Some of these results are doubtful; see the notes after them.", "values": {"electron_mass_mₑ": 1.0, "electron_masses_by_direction_mₑ": {"at 4° from [101]": 0.7, "along b": 1.1, "along [10−1]": 1.5}, "electron_density_of_states_mass_mₑ": 1.1, "effective_density_of_conduction_states_at_300_K_per_cm3": 2.7e+19, "conduction_bottom_at": "Γ", "distance_to_the_next_conduction_band_eV": 0.99, "hole_mass_mₑ": 45, "hole_masses_by_direction_mₑ": {"along b": 37, "at 17° from [10−1]": 40, "at 20° from [101]": "over 50"}, "hole_density_of_states_mass_mₑ": 22, "effective_density_of_valence_states_at_300_K_per_cm3": 2.6e+21, "valence_top_at": "near k = (0, 0.8, 0)", "distance_to_the_next_valence_band_eV": 0.0}, "structure": {"cell": {"a": 9.648, "b": 9.352, "c": 9.129, "beta": 100.68}, "sites": [["N", "8f", 0.2245, 0.0343, 0.085], ["H", "8f", 0.1161, 0.3845, 0.4294], ["H", "8f", 0.1424, 0.0887, 0.0199], ["H", "8f", 0.1428, 0.4845, 0.0724], ["H", "8f", 0.1822, 0.0282, 0.6575], ["H", "8f", 0.212, 0.3908, 0.854], ["H", "8f", 0.2329, 0.1261, 0.426], ["Si", "4e", 0, 0.7982, 0.25], ["C", "8f", 0.1946, 0.4458, 0.5042], ["F", "4e", 0, 0.6181, 0.25], ["F", "4e", 0, 0.9795, 0.25], ["F", "8f", 0.0049, 0.2001, 0.9366], ["F", "8f", 0.1797, 0.2004, 0.78]], "relaxed_in": "r²SCAN+rVV10", "starting_structure": "a calculated one from the Materials Project"}, "ground_state": {"method": "r²SCAN+rVV10", "program": "dft", "energy_above_hull_meV_per_atom": 51, "magnetic_order": "none"}, "notes_on_the_results": {"notes": ["Holes, whose edge lies at a point near k = (0, 0.8, 0): 37.1 mₑ along b, 39.6 at 17° from [10−1] and 72 at 20° from [101], with a harmonic mean of 45.5. Their density-of-states mass, with all bands and valleys, is 22.3 mₑ. At the edge's own wavevector, the next band lies 0.04 eV lower. Among the states within 0.1 eV of the edge, that vertical distance falls to zero."], "on_the_method": {"known_error": "We have no test on crystals of molecules or on bands as narrow as its holes', whose masses depend strongly on the functional, and whose real carriers often hop as small polarons."}}, "run_times": {"this_property": ["r²SCAN+rVV10 single point with band energies, 6 runs (46 atoms, 24 k-points): from 3 s (bands at 1 k-point) to 47 s (bands at 320 k-points) on 16 vCPUs, summing to 2.8 min.", "BoltzTraP2, band interpolation and Boltzmann transport (46 atoms, 7 bands, 395 irreducible k-points): 4 s on 4 vCPUs (AMD EPYC).", "Together these used 44 vCPU-minutes."]}}